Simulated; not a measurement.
{"formula": "Rb2MnCl2F4", "space_group": "I4/mmm", "property": "Bader charges", "method": {"name": "r²SCAN+U (U = 1.7 eV on Mn), with Bader's analysis of the density", "program": "our DFT code", "known_error": "In our tests on over 100 crystals, our DFT code's and VASP's mean charges of an element differed by 0.01 e in the median, and by about 0.3 e at most, in perchlorates, where our DFT code's match a calculation with all the electrons."}, "notes": ["A Bader charge is not an oxidation state: in a salt it's usually smaller, and in an alloy it also counts how the atoms share the space.", "Our own script averages the atoms' charges, and gives any maximum of the density on a bond between two like atoms of a non-metal or metalloid to those atoms.", "The remaining notes are on the crystal's structure and ground state.", "In our tests on five chlorides and bromides, the gap in r²SCAN with a U was up to 1.5 eV too narrow. We have tested no fluoride, whose gap may be several eV too narrow.", "r²SCAN+U can choose the wrong magnetic order, or give one to a crystal that really has none."], "values": {"mean_charges_e": {"Rb": 0.91, "Mn": 2.06, "Cl": -0.55, "F": -0.69}, "mean_basin_volumes_Å3": {"Rb": 26.4, "Mn": 6.8, "Cl": 29.0, "F": 15.6}}, "structure": {"cell": {"a": 6.646, "c": 8.154}, "sites": [["Rb", "4d", 0, 0.5, 0.25], ["Mn", "2a", 0, 0, 0], ["Cl", "4e", 0, 0, 0.2809], ["F", "8h", 0.193, 0.193, 0]], "relaxed_in": "r²SCAN+U (U = 1.7 eV on Mn)", "starting_structure": "a calculated one, made by putting other elements into a structure from the Materials Project or the Crystallography Open Database and relaxing it with the learned potential PET-OMat"}, "ground_state": {"method": "r²SCAN+U", "program": "our DFT code", "energy_above_hull_meV_per_atom": 23, "magnetic_order": "antiferromagnetic"}, "run_times": {"this_property": ["Our DFT code, r²SCAN+U single point with Bader charges (18 atoms, 108 k-points, spin-polarised): 32 s on 16 vCPUs (Intel Xeon)."]}}